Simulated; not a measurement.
{"formula": "BaNi2As2", "space_group": "I4/mmm", "property": "surface energy and work function", "of": {"face": "(1 0 1)", "termination": "half a plane of Ba, with Ni at 0.97 Å beneath it as cut"}, "method": {"name": "r²SCAN on a slab", "program": "dft", "known_error": "In our r²SCAN tests, work functions were 0.2 eV too low on average and up to 0.7 (37 faces of 16 crystals), and five elements' mean surface energies within 21% of measurement; compounds' are untested."}, "notes": ["Those differ slightly, which adds to the error of any difference between the runs, and can by itself fail a check.", "The slab has no spin, so any moment that Ni would take up at the face is left out.", "The surface stress is rough: in our test on one face of a metal, it went from 0.8 to 1.9 N/m with the mesh and the thickness.", "The cut leaves half of one plane on each side, and a face that ends in a whole plane can have very different values.", "The cut breaks 15.4 Ba–As (3.44 Å), 7.7 Ni–As (2.34 Å) and 7.7 Ni–Ni (2.89 Å) bonds per nm², for the two new faces together.", "The slab is bare and stoichiometric. A learned potential (PET-OMat) chose its cut and starting positions, from which r²SCAN relaxed it, with its middle held. A reconstruction may have been missed, and no other thickness was tried."], "structure": {"cell": {"a": 4.089, "c": 12}, "sites": [["Ba", "2a", 0, 0, 0], ["Ni", "4d", 0, 0.5, 0.25], ["As", "4e", 0, 0, 0.3444]], "relaxed_in": "r²SCAN", "starting_structure": "a calculated one from the Materials Project", "slab": {"atoms": 40, "thickness_A": 15.5, "surface_cell": {"a": 6.66, "b": 8.18, "gamma": 107.9}}}, "values": {"surface_energy_J_per_m2": 0.78, "work_function_eV": 2.48, "tensile_surface_stress_averaged_over_directions_N_per_m": 0.9, "outer_atoms_move_out_from_slab_middle_A": {"Ba": -0.21}}, "ground_state": {"method": "r²SCAN", "program": "dft", "energy_above_hull_meV_per_atom": 0, "magnetic_order": "none"}, "notes_on_the_results": {"notes": ["Another cut of this face gives 0.73 J/m².", "The remaining notes are on the crystal's structure and ground state.", "The crystal's relaxation began in space group C2/m with 5 atoms in the primitive cell, and ended within 0.03 Å of the higher symmetry of space group I4/mmm."]}, "run_times": {"this_property": ["The learned potential PET-OMat, first guess at the structure, which DFT may not use (5 atoms): 12 s on 4 vCPUs (AMD EPYC).", "The learned potential PET-OMat, screening and relaxations of candidate slabs, 3 runs (at most 112 atoms): from 37 s (1 face) to 3.5 min (12 faces) on 16 vCPUs, summing to 5.1 min.", "r²SCAN relaxation in a fixed cell, 4 runs (cell with vacuum): from 44 s (20 atoms, 54 k-points, 4 steps) to 71 s (30 atoms, 49 k-points, 5 steps) on 16 vCPUs, summing to 4.2 min.", "r²SCAN single point, 7 runs: from 22 s (5 atoms, 2,142 k-points) to 1.8 min (40 atoms, 63 k-points, cell with vacuum) on 16 vCPUs, summing to 6.0 min.", "r²SCAN single point (30 atoms, 100 k-points, cell with vacuum): 2.9 min on 16 vCPUs (AMD EPYC).", "Together these used 4.9 vCPU-hours.", "These runs were for 4 cuts of its faces together."]}}